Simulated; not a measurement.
{"step": "CCC* → C2* + C*", "face": "NbSi₂(10-12)", "about": "Part of a network of reactions for the thermal atomic layer deposition of NbSi2 on itself. The slab was cut from the crystal at rev-vdW-DF2's lattice (a = 4.810, c = 6.607 Å), and is 7.6 Å thick, with its lowest 52% of atoms held and Si outermost. In rev-vdW-DF2 it had the lowest surface energy, by only 1 to 3%, of 24 endings of 6 low-index faces that aren't polar, each in its smallest cell, at chemical potentials midway between those of the film's equilibria with its two neighbouring solids. In rev-vdW-DF2's tests of this slab with Cl, CO and an adatom, a finer k-mesh than the energies' moved an energy of adsorption by up to 0.006 eV (0.5%), a wider cell (where the site was the same) by 0.01 eV (1.0%), and more held layers by 0.03 eV (2.5%), where the percentages are of those energies' mean size.", "method": "Plane-wave PAW DFT in our DFT code. rev-vdW-DF2 made the structures and vibrations, from starts that learned potentials proposed, and r²SCAN+rVV10, optB88-vdW and RPBE are single points on those structures. optB88-vdW is close kin to rev-vdW-DF2, so their agreement shows little, and RPBE has no dispersion, so it binds large fragments too weakly. A star marks what is adsorbed. Each fragment is alone in its cell on a clean face, where a film that grows is crowded and rough. Energies are electronic, with no zero-point energy unless they say so. The slab is Nb27Si60, with its lowest 45 atoms held, in a cell of 1.53 nm² by 22.5 Å, with a dipole correction. Its k-mesh is 2×2 shifted for structures and 3×3 shifted for energies, which are extrapolated from a Gaussian smearing of 0.2 eV. Each energy had a search for lower electronic states. rev-vdW-DF2's also tested for a magnet, and the other methods have spin only where it found one. Wavenumbers are with the slab held still, so by the reduced mass the stretch of a bond to one of its atoms is too low, by up to about half where that atom is much the lighter. Reactants and products are each at their lowest found, and apart, from runs that aren't among those timed here. Atoms count as bonded within 1.22 times the sum of their covalent radii plus 0.1 Å, and hollows of different stacking aren't told apart.", "search": "The learned potential PET-MAD began 18 scans and 40 guesses with the bonds half made, and refined the lowest, which it also tried at 24 other places. Another learned potential climbed from 32 copies of the lowest tops. DFT tried 4 of the lowest paths, and a lower one may exist. Moves between sites and conformers are taken to be faster than the step. One calculator jumped between all these structures, which is the likely cause of any warning on its trajectory's energy.", "known_errors": ["Against 15 barriers of small molecules on Ru, Rh, Ir and NiAl, derived from measurements (three are those of functionals that match molecular beams, one of them RPBE), the mean absolute error was 0.41 eV (46% of the mean size) in rev-vdW-DF2, 0.50 (55%) in r²SCAN+rVV10, 0.35 (39%) in optB88-vdW and 0.16 (18%) in RPBE. On average rev-vdW-DF2 put the 7 from the gas 0.56 eV (77%) too low, the 5 splittings on the surface 0.29 eV (31%) too low and the 3 recombinations 0.28 eV (22%) too high. In rev-vdW-DF2, 29 differences between them of over 0.2 eV (0.87 on average) were 58% off, and 86% had the right sign. So rev-vdW-DF2 missed our pass mark (0.2 eV and 25%, with differences under 50% off and 85% right in sign). RPBE met it. Trends between faces are barely tested. No measured case had a halogen, a precursor or a large ligand, or was on Mo or a silicide.", "No measured case had B, Si, P, a bare cluster or a C–C scission, and the error in an energy of formation grows with each atom.", "A random 162 steps were searched again on PET-MAD alone, about three times as hard and from another seed. In rev-vdW-DF2 its top was over 0.1 eV lower (about 14% of a typical barrier) in 24, and that much higher in 11. Only 10 of the lower ones were converged saddles that lead to the products, and those were at most 0.5 eV lower.", "As a test of the program alone, VASP made r²SCAN+rVV10 single points on the same structures for 1099 steps of smaller fragments without spin. Its barriers differed from our DFT code's by a mean 0.004 eV (0.6% of their mean size), and by at most 0.03."], "outcome": "The top is a saddle that was converged on DFT's forces, with a negative curvature along its mode. DFT relaxations from its two sides gave the structures before and after it. Those could stop at 0.05 eV/Å, so either may be a shelf and no true minimum.", "top_above_the_reactants_eV": {"rev-vdW-DF2": 2.05, "r²SCAN+rVV10": 2.19, "optB88-vdW": 2.09, "RPBE": 2.06, "range": "0.14 eV, 7% of their mean size (0.14 eV without RPBE)"}, "reaction_energy_eV": {"rev-vdW-DF2": 0.82, "r²SCAN+rVV10": 0.91, "optB88-vdW": 0.86, "RPBE": 0.85, "range": "0.09 eV, 10% of their mean size (0.09 eV without RPBE)", "signs": "agree"}, "rates": {"about": "By transition-state theory, at kT/h over the highest in free energy of the top and the two sides, with no tunnelling, diffusion or count of equivalent paths. Where two fragments meet, a constant is per site, and is to be multiplied by both coverages. The adsorbate's atoms vibrate harmonically on a rigid slab, with imaginary modes and those under 50 cm⁻¹ raised to that, which understates the entropy of what is loosely bound.", "°C": [200, 300, 400], "forward": {"rev-vdW-DF2_zero_point_change_to_the_top_eV": -0.06, "rev-vdW-DF2_prefactor_over_the_top_at_300_°C_per_s": "7.6e+12", "log10_rate_constant_per_s": {"rev-vdW-DF2": [-8.3, -4.6, -2.0], "r²SCAN+rVV10": [-9.8, -5.8, -3.0], "optB88-vdW": [-8.7, -4.9, -2.2], "RPBE": [-8.4, -4.7, -2.0], "range": [1.5, 1.2, 1.0], "range_without_RPBE": [1.5, 1.2, 1.0]}}, "backward": {"rev-vdW-DF2_zero_point_change_to_the_top_eV": -0.01, "rev-vdW-DF2_prefactor_over_the_top_at_300_°C_per_s": "4.7e+12", "log10_rate_constant_per_s": {"rev-vdW-DF2": [-0.4, 1.9, 3.5], "r²SCAN+rVV10": [-0.8, 1.5, 3.2], "optB88-vdW": [-0.2, 2.0, 3.6], "RPBE": [-0.1, 2.1, 3.7], "range": [0.7, 0.6, 0.5], "range_without_RPBE": [0.6, 0.5, 0.4]}}}, "in_rev-vdW-DF2": {"apart": {"CCC*": "C to 2 Nb and 1 Si; C to 1 Nb; C to 1 Nb and 2 Si", "C*": "C to 3 Nb and 3 Si", "C2*": "C to 2 Nb and 1 Si (×2)"}, "along_the_path": {"before": {"eV_against_the_top_on_the_structures_mesh": -1.13, "parting_C1–C2_Å": 1.47, "bonded": "C to 2 Nb and 2 Si; C to 1 Nb and 1 Si; C to 1 Nb and 2 Si"}, "top": {"eV_against_the_top_on_the_structures_mesh": 0.0, "parting_C1–C2_Å": 2.49, "bonded": "C to 2 Nb and 3 Si; C to 1 Nb and 1 Si; C to 1 Nb and 2 Si"}, "after": {"eV_against_the_top_on_the_structures_mesh": -0.05, "parting_C1–C2_Å": 2.7, "bonded": "C to 2 Nb and 3 Si; C to 1 Nb and 1 Si; C to 1 Nb and 2 Si"}}, "at_the_top": {"bonds_to_the_slab_Å": {"C1–Si(s)": [1.93, 2.04, 2.29], "C1–Nb(s)": [2.06, 2.4], "C2–Si(s)": [1.81], "C2–Nb(s)": [2.34], "C3–Si(s)": [1.89, 1.91], "C3–Nb(s)": [2.39]}, "own_bonds_Å": {"C2–C3": 1.34}, "bader_charge_e": -4.13, "bader_charges_e": {"C1": -1.87, "C2": -0.93, "C3": -1.33}, "work_function_eV": {"clean": 4.98, "with_it": 4.9}, "d_band_centre_of_the_bonded_atoms_when_clean_eV": 0.6, "largest_move_of_a_slab_atom_Å": 0.59, "wavenumbers_cm-1": "204 313 392 437 446 514 548 632 1417", "structure_Å": "C1 0.00 0.00 -0.69; C2 0.72 1.99 0.62; C3 -0.38 2.73 0.43; Si(s) 0.26 0.43 -2.55; Nb(s) -2.15 -0.71 -1.48; Nb(s) 0.75 -1.85 -1.20; Si(s) -1.55 1.68 -0.65; Si(s) 1.79 0.67 0.00; Nb(s) 0.97 2.89 -1.53; Si(s) -0.54 4.58 0.11"}}, "doubts": ["Some of these results are doubtful; see the notes after them."], "notes_on_the_results": {"doubts": ["CCC* moves an atom of the slab by 0.91 Å, so it doesn't simply lie on the face as that was cut.", "On a rigid slab the saddle has no imaginary mode, so its lowest one is left out of the rates."]}, "run_times": ["a search for a fragment's poses with the learned potential PET-MAD (90 atoms): 338 s on 16 vCPUs (AMD EPYC).", "a search for a step's saddles with the learned potential PET-MAD (90 atoms): 678 s on 16 vCPUs (AMD EPYC).", "rev-vdW-DF2 search for a saddle and its ends in our DFT code, with the learned potential PET-MAD choosing the steps, 2 runs (90 atoms): 310 to 712 s each on 16 vCPUs (AMD EPYC).", "rev-vdW-DF2 relaxation of a slab in our DFT code (87 atoms): 33 s on 16 vCPUs (AMD EPYC).", "rev-vdW-DF2 single point on a slab in our DFT code, with a search for lower electronic states, 3 runs (87 to 90 atoms): 16 to 195 s each on 16 vCPUs (AMD EPYC).", "r²SCAN+rVV10 single point on a slab in our DFT code, with a search for lower electronic states, 2 runs (87 to 90 atoms): 111 to 126 s each on 16 vCPUs (AMD EPYC).", "optB88-vdW single point on a slab in our DFT code, with a search for lower electronic states, 2 runs (87 to 90 atoms): 36 to 43 s each on 16 vCPUs (AMD EPYC).", "RPBE single point on a slab in our DFT code, with a search for lower electronic states, 2 runs (87 to 90 atoms): 31 to 40 s each on 16 vCPUs (AMD EPYC).", "searches for saddles and their ends with a learned potential, and not DFT (90 atoms): 14 s on one shared H100.", "rev-vdW-DF2 force constants of an adsorbate by finite differences in our DFT code (90 atoms): 372 s on 16 vCPUs (Intel Xeon)."]}